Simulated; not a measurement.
{"formula": "Ac4AgO7", "space_group": "C2/m", "property": "Bader charges", "method": {"name": "r²SCAN, with Bader's analysis of the density", "program": "our DFT code", "known_error": "In our tests on over 100 crystals, our DFT code's and VASP's mean charges of an element differed by 0.01 e in the median, and by about 0.3 e at most, in perchlorates, where our DFT code's match a calculation with all the electrons."}, "notes": ["Sites are numbered by element in the order of the structure's list, and are given only where an element's atoms differ by 0.05 e or more.", "A Bader charge is not an oxidation state: in a salt it's usually smaller, and in an alloy it also counts how the atoms share the space.", "Our own script averages the atoms' charges, and gives any maximum of the density on a bond between two like atoms of a non-metal or metalloid to those atoms.", "Electrons between the atoms, as in an electride, count as an atom's unless the density has a maximum there.", "The values leave out spin–orbit coupling."], "caution": "The crystal's structure or ground state is in some doubt; see the notes after the results.", "values": {"mean_charges_e": {"Ag": 0.76, "Ac": 2.22, "O": -1.38}, "charges_of_unlike_sites_e": {"Ac1": 2.2, "Ac2": 2.25, "O1": -1.21, "O2": -1.32, "O3": -1.45, "O4": -1.46}, "mean_basin_volumes_Å3": {"Ag": 18.0, "Ac": 21.7, "O": 14.7}}, "structure": {"cell": {"a": 13.859, "b": 4.275, "c": 9.642, "beta": 133.31}, "sites": [["Ag", "2a", 0, 0, 0], ["Ac", "4i", 0.2521, 0, 0.844], ["Ac", "4i", 0.417, 0, 0.6159], ["O", "2b", 0, 0.5, 0], ["O", "4i", 0.0876, 0, 0.8873], ["O", "4i", 0.2036, 0, 0.5537], ["O", "4i", 0.3653, 0, 0.304]], "relaxed_in": "r²SCAN", "starting_structure": "a calculated one from the Alexandria database"}, "ground_state": {"method": "r²SCAN", "program": "our DFT code", "energy_above_hull_meV_per_atom": 7, "magnetic_order": "none"}, "notes_on_the_results": {"notes": ["The remaining notes are on the crystal's structure and ground state.", "The ground state's Fermi level lies about 0.8 eV below a gap of about 1.6 eV, with 1 hole between them for every 12 atoms.", "By the formula's charges, there are holes on its Ag or its anions, which r²SCAN may spread too far. So the real crystal may have moments or a gap, as most other salts with such holes do in our calculations."]}, "run_times": {"this_property": ["Our DFT code, r²SCAN single point with Bader charges (12 atoms, 432 k-points): 28 s on 16 vCPUs (Intel Xeon)."]}}